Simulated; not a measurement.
{"series": "Guests making the same hops into vacancies of amorphous TiB₂, in which only the guest changes", "guest": "Ag", "host": "amorphous TiB₂", "what": "One Ag atom on a site of Ti, hopping into a vacancy of that site's element beside it. A real glass needn't diffuse by vacancies, which can close up, above all when it's warm.", "method": "Plane-wave PAW DFT in our DFT code, in neutral cells at the host's own lattice, with a Gaussian smearing of 0.1 eV and no vibrational terms. r²SCAN relaxed the atoms to about 0.025 eV/Å, and ran climbing-image elastic bands to 0.06, at the one k-point (¼, ¼, ¼) and without the program's default test that a top has only one unstable direction. Its energies are single points with a search for lower electronic states, on a shifted 2×2×2 mesh, with a smooth cutoff centred on 510 eV, and are extrapolated to no smearing. PBEsol and RPBE have the same structures, scaled to the host's volume in that functional, with no relaxation or search of their own, so a very low barrier can come out negative. They start from r²SCAN's state, or for a foreign guest from V to Ni afresh, with a moment on it.", "search": "The learned potential PET-MAD-S 1.6 tried 24 random vacancies, each with up to three of its nearest like atoms. 24 stayed open at both ends of a hop with a barrier, and each took its easiest such hop. r²SCAN ran 12 of them for the host's own atom, and these are among those that it confirmed. So they aren't a fair sample of all its sites, and probably favour that atom over a guest. A guest starts from that atom's band. The potential also relaxed three bowed paths for it, and r²SCAN ran the lowest that went another way, if that was about as low. Other neighbours' hops, and the vacancy's way back round the guest, weren't tried.", "definitions": "The substitution energy is that of exchanging a host atom for the guest, with both elements as reservoirs. It and the binding count from any lower state to which the host relaxed once its atom was put back (host_settled_by_eV). A vacancy's formation energy is against its own element too. The binding is positive where the guest makes the vacancy cheaper to form. The barrier is the path's top over its start. The activation over the host's own atom is the guest's barrier, less that atom's on the same hop and less the binding. An element's reference is its crystal, relaxed in each functional: face-centred cubic Ag; hexagonal close-packed Ti. A rate is (kT/h) exp(−barrier/kT), with that prefactor assumed, for a guest that is already at the start. It ignores the hop back, and so is no rate of diffusion. Neighbours lie within 0.45 Å of the sum of the two covalent radii. Charges and volumes are Bader's, and are null where the program warned of unstable basins at or beside the guest, and for Be, whose charges proved erratic. Moments are Hirshfeld's, and in a host that is otherwise no magnet a small one on the cell alone may be an artefact. atoms_near lists those within 3.6 Å of the guest, by their x, y and z from it in Å. band is at the one k-point, and gives each image's distance of the guest from its start in Å, and its energy in eV. Of the other bands, an unfinished one was usually stopped as too high, so its top is no saddle, and one to no well ends under 0.05 eV below its top. band's_warnings are the program's own codes. estimated_change_at_a_relaxed_volume_eV comes from the pressures and the bulk modulus, and isn't included in any value.", "lab_check": "This sort of host hasn't been checked. In metallic glasses, changes between guests in the main method's mean activation over the host's own atom missed those in measured activation energies of diffusion by 105% of their size.", "known_errors": "Sites differ, and one guest's barriers in one host scatter by a median 60% of their mean. A missed path leaves a barrier too high. Twice as many bowed paths from another seed moved 48 barriers by a mean of 0.000 eV (0.0% of their mean size). Going from the one k-point to the mesh moved 1309 barriers of voids and vacancies by a mean of 0.05 eV (5% of their mean size), and a 3×3×3 mesh then moved 16 voids' barriers by a mean of 0.02 eV (1% of their mean size). VASP's r²SCAN, on the same structures, differed from 23 barriers by a mean of 0.005 eV (0.5% of their mean size). The test of a top's order left 13 voids' barriers unchanged, 12 of them in metallic glasses. Three more, in trial cells of nitrides, gave no comparison, as the repeat found a lower start. No larger cell was tried.", "the_host": {"cells": "3 periodic cells with no surface, chosen from four or five for a low energy and no strong Bragg peak, though so small a cell can be partly ordered or demixed. Learned potentials quenched them from the melt (NEP89, under 1 GPa, at about 100 and 500 K/ps). The learned PET-MAD-S 1.6 annealed each briefly and kept whichever of 450 or more local disturbances, swaps of unlike atoms among them, lowered it, and r²SCAN relaxed it to about zero stress. Such a glass can still settle further, and a deposited film can be more porous, less pure or crystalline.", "atoms_in_a_cell": {"B": 80, "Ti": 40}, "in_r²SCAN_without_spin": {"density_g_cm3": 4.17, "one_cell's_rough_bulk_modulus_GPa": 210, "states_at_the_Fermi_level_per_eV_and_atom": 0.28, "mean_Bader_charges_e": {"B": -0.72, "Ti": 1.43}}}, "over_the_hops": {"on_Ti_sites": {"substitution_energy_eV": {"count": 4, "mean": {"r²SCAN": 3.56, "PBEsol": 3.35, "RPBE": 3.36}, "r²SCAN's_range": [3.12, 3.81], "r²SCAN's_standard_error": 0.15, "methods'_agreement_beyond_0.05_eV": {"on_each_member's_sign": {"agree": 4, "disagree": 0}, "on_each_pair's_order": {"agree": 4, "disagree": 1, "too_close_to_tell": 1}}}, "binding_to_the_vacancy_eV": {"count": 4, "mean": {"r²SCAN": 0.16, "PBEsol": 0.14, "RPBE": 0.17}, "r²SCAN's_range": [-0.11, 0.43], "r²SCAN's_standard_error": 0.13, "methods'_agreement_beyond_0.05_eV": {"on_each_member's_sign": {"agree": 3, "disagree": 0, "too_close_to_tell": 1}, "on_each_pair's_order": {"agree": 4, "disagree": 0, "too_close_to_tell": 2}}}, "barrier_eV": {"count": 3, "mean": {"r²SCAN": 0.71, "PBEsol": 0.84, "RPBE": 0.72}, "r²SCAN's_range": [0.36, 1.01], "r²SCAN's_standard_error": 0.19, "methods'_agreement_beyond_0.05_eV": {"on_each_member's_sign": {"agree": 3, "disagree": 0}, "on_each_pair's_order": {"agree": 3, "disagree": 0}}}, "activation_over_the_host's_own_atom_eV": {"count": 3, "mean": {"r²SCAN": -1.26, "PBEsol": -1.12, "RPBE": -1.21}, "r²SCAN's_range": [-1.77, -0.85], "r²SCAN's_standard_error": 0.27, "methods'_agreement_beyond_0.05_eV": {"on_each_member's_sign": {"agree": 3, "disagree": 0}, "on_each_pair's_order": {"agree": 3, "disagree": 0}}}}}, "hops": [{"hop": 1, "cell": 2, "between_sites_of": "Ti", "no_barrier": "From both sites the guest relaxed to within 1 Å of one place, so it makes no hop between them.", "substitution_energy_eV": {"r²SCAN": 3.62, "PBEsol": 3.52, "RPBE": 3.44}, "binding_to_the_vacancy_eV": {"r²SCAN": -0.11, "PBEsol": -0.11, "RPBE": -0.09}, "barrier_of_the_host's_own_atom_eV": {"r²SCAN": 1.7, "PBEsol": 1.71, "RPBE": 1.64}, "vacancy's_formation_energy_with_no_guest_eV": {"r²SCAN": 2.41, "PBEsol": 2.81, "RPBE": 2.27}, "in_r²SCAN": {"with_no_vacancy": {"distance_from_the_site_Å": 0.4, "neighbours": {"B": {"count": 7, "shortest_Å": 2.23, "mean_Å": 2.45}, "Ti": {"count": 7, "shortest_Å": 2.72, "mean_Å": 3.0}}, "charge_e": -0.12, "volume_Å³": 15.7, "moment_μB": 0.0}, "at_the_start": {"neighbours": {"B": {"count": 8, "shortest_Å": 2.19, "mean_Å": 2.45}, "Ti": {"count": 6, "shortest_Å": 2.81, "mean_Å": 3.03}}, "charge_e": -0.02, "volume_Å³": 16.1, "moment_μB": 0.0, "atoms_near": "B -1.47 1.31 -0.95; B 2.28 0.20 0.58; B 0.24 -2.15 1.00; B 1.89 -1.47 0.30; B 1.28 1.16 1.77; B -2.26 -0.39 -0.94; B -0.19 2.09 1.46; B -0.68 -1.35 2.27; Ti 0.60 -2.31 -1.48; Ti -2.01 -2.00 0.47; Ti -0.60 -0.07 -2.92; B -1.71 2.43 0.39; Ti 0.69 2.34 -1.77; B 2.50 1.76 -0.30; B 1.39 2.69 0.91; Ti 1.69 -1.02 2.52; B -1.86 -1.81 -1.94; Ti -0.32 0.53 3.26; Ti 3.02 0.01 -1.85; B -1.55 2.17 -2.38"}}}, {"hop": 2, "cell": 2, "between_sites_of": "Ti", "doubts": ["Some of these results are doubtful; see the notes after them."], "barrier_eV": {"r²SCAN": 0.75, "PBEsol": 0.83, "RPBE": 0.75}, "end_over_start_eV": {"r²SCAN": 0.47, "PBEsol": 0.42, "RPBE": 0.5}, "substitution_energy_eV": {"r²SCAN": 3.12, "PBEsol": 2.9, "RPBE": 2.95}, "binding_to_the_vacancy_eV": {"r²SCAN": 0.43, "PBEsol": 0.36, "RPBE": 0.42}, "activation_over_the_host's_own_atom_eV": {"r²SCAN": -1.16, "PBEsol": -1.0, "RPBE": -1.17}, "barrier_of_the_host's_own_atom_eV": {"r²SCAN": 1.49, "PBEsol": 1.47, "RPBE": 1.5}, "vacancy's_formation_energy_with_no_guest_eV": {"r²SCAN": 3.32, "PBEsol": 3.61, "RPBE": 3.05}, "log10_of_the_hop's_rate_per_s": {"100 °C": {"r²SCAN": 2.7, "PBEsol": 1.7, "RPBE": 2.8, "spread": 1.1}, "400 °C": {"r²SCAN": 7.5, "PBEsol": 6.9, "RPBE": 7.6, "spread": 0.7}}, "in_r²SCAN": {"with_no_vacancy": {"distance_from_the_site_Å": 0.4, "neighbours": {"B": {"count": 6, "shortest_Å": 2.31, "mean_Å": 2.44}, "Ti": {"count": 7, "shortest_Å": 2.74, "mean_Å": 3.02}}, "charge_e": -0.11, "volume_Å³": 16.2, "moment_μB": 0.0}, "at_the_start": {"neighbours": {"B": {"count": 7, "shortest_Å": 2.28, "mean_Å": 2.5}, "Ti": {"count": 5, "shortest_Å": 2.73, "mean_Å": 2.95}}, "charge_e": -0.08, "volume_Å³": 16.7, "moment_μB": 0.0, "atoms_near": "B 2.19 0.61 -0.20; B 0.89 -1.18 -1.75; B 1.42 -0.32 1.85; B -2.48 0.21 -0.30; B 0.15 2.46 -0.92; B -2.37 -0.72 1.10; B -0.94 2.51 0.48; Ti -1.50 -2.09 -0.91; Ti 1.36 2.01 1.40; Ti -0.96 -0.13 -2.73; B 1.80 2.12 -0.97; Ti -0.74 -1.90 2.23; B -2.49 1.67 0.81; B 0.47 0.74 3.02; B 0.79 -2.77 -1.27; Ti -2.13 2.10 -1.42; B 3.10 0.34 1.26; B -2.96 -0.25 -1.83; Ti 2.52 0.42 -2.41; B 1.41 -1.85 2.67; B 0.01 -2.22 -2.79; B -2.55 0.49 2.45"}, "at_the_top": {"neighbours": {"B": {"count": 10, "shortest_Å": 2.26, "mean_Å": 2.54}, "Ti": {"count": 3, "shortest_Å": 3.12, "mean_Å": 3.27}}, "charge_e": 0.34, "volume_Å³": 16.6, "moment_μB": 0.0, "atoms_near": "B -1.22 -0.70 -1.77; B -0.49 1.85 1.32; B -0.58 0.26 2.26; B -1.05 -1.39 1.87; B 0.08 2.53 -0.56; B -0.01 -2.43 1.00; B -1.08 0.93 -2.20; B 0.95 -2.45 -0.36; B 1.65 1.91 -0.91; B -0.24 -2.08 -1.68; B 1.15 2.48 0.85; Ti -2.23 -2.19 0.05; Ti -2.76 0.20 1.77; B 2.27 0.99 -2.19; Ti 1.18 -1.46 2.84; Ti 0.46 -0.64 -3.47"}, "moving_most_across_the_top": "the guest", "at_the_end": {"neighbours": {"B": {"count": 3, "shortest_Å": 2.33, "mean_Å": 2.46}, "Ti": {"count": 3, "shortest_Å": 2.82, "mean_Å": 2.93}}, "charge_e": 0.2, "volume_Å³": 16.9, "moment_μB": 0.0}, "jump_Å": 3.96, "neighbours_left_behind": 12, "other_atoms_that_moved_over_1_Å": [], "band": [[0.0, 0.0], [0.5, 0.1], [1.1, 0.29], [1.6, 0.34], [1.9, 0.38], [2.4, 0.54], [2.9, 0.73], [3.4, 0.57], [3.9, 0.35], [4.0, 0.36], [4.0, 0.32]], "other_bands'_tops_eV": ["0.73"], "moved_with_spin": false, "rise_in_the_cell's_pressure_from_start_to_top_GPa": -0.16, "estimated_change_at_a_relaxed_volume_eV": {"barrier": 0.0}}, "notes_on_the_results": {"doubts": ["At the end, the guest lies over 1 Å from its place in the hop of the host's own atom."]}}, {"hop": 3, "cell": 3, "between_sites_of": "Ti", "barrier_eV": {"r²SCAN": 1.01, "PBEsol": 1.22, "RPBE": 1.01}, "end_over_start_eV": {"r²SCAN": 0.57, "PBEsol": 0.56, "RPBE": 0.55}, "substitution_energy_eV": {"r²SCAN": 3.69, "PBEsol": 3.46, "RPBE": 3.45}, "binding_to_the_vacancy_eV": {"r²SCAN": 0.35, "PBEsol": 0.39, "RPBE": 0.35}, "activation_over_the_host's_own_atom_eV": {"r²SCAN": -0.85, "PBEsol": -0.69, "RPBE": -0.8}, "barrier_of_the_host's_own_atom_eV": {"r²SCAN": 1.51, "PBEsol": 1.51, "RPBE": 1.46}, "vacancy's_formation_energy_with_no_guest_eV": {"r²SCAN": 3.97, "PBEsol": 4.35, "RPBE": 3.72}, "log10_of_the_hop's_rate_per_s": {"100 °C": {"r²SCAN": -0.8, "PBEsol": -3.6, "RPBE": -0.8, "spread": 2.8}, "400 °C": {"r²SCAN": 5.6, "PBEsol": 4.0, "RPBE": 5.6, "spread": 1.6}}, "in_r²SCAN": {"with_no_vacancy": {"distance_from_the_site_Å": 0.4, "neighbours": {"B": {"count": 7, "shortest_Å": 2.28, "mean_Å": 2.37}, "Ti": {"count": 6, "shortest_Å": 2.76, "mean_Å": 3.04}}, "charge_e": 0.05, "volume_Å³": 15.0, "moment_μB": 0.0}, "at_the_start": {"neighbours": {"B": {"count": 7, "shortest_Å": 2.28, "mean_Å": 2.38}, "Ti": {"count": 5, "shortest_Å": 2.79, "mean_Å": 3.06}}, "charge_e": 0.09, "volume_Å³": 15.5, "moment_μB": 0.0, "atoms_near": "B 1.54 0.65 1.55; B 0.78 -0.87 1.99; B 1.24 0.83 -1.77; B -2.05 0.71 -0.85; B -2.19 -0.91 -0.43; B -1.04 2.05 -0.79; B 1.51 -0.94 -1.83; Ti 1.55 -2.30 0.26; B 0.03 1.84 -2.13; B -0.89 0.09 2.70; Ti -1.53 -2.04 1.68; B -2.02 -0.71 -2.18; Ti -0.21 -2.39 -1.90; B -0.57 1.84 2.47; Ti 3.09 0.53 -0.51; Ti -2.82 0.70 1.43; B 1.12 2.24 2.26; B -0.64 -3.43 0.08; B -0.94 3.43 0.23"}, "at_the_top": {"neighbours": {"B": {"count": 7, "shortest_Å": 2.06, "mean_Å": 2.36}, "Ti": {"count": 3, "shortest_Å": 2.88, "mean_Å": 3.07}}, "charge_e": 0.14, "volume_Å³": 16.1, "moment_μB": 0.0, "atoms_near": "B 1.40 -0.59 1.40; B 0.80 -0.29 -2.01; B -1.72 1.01 -1.00; B -0.55 0.64 -2.26; B -1.97 -0.59 -1.37; B 0.71 1.23 2.09; B -1.00 0.90 2.26; B -1.53 2.30 0.09; Ti 2.74 -0.48 -0.71; B 0.75 -2.05 1.96; Ti -2.83 -0.13 0.83; B 2.34 0.78 1.73; B -1.52 -0.72 2.53; B 1.20 -2.01 -2.09; B -2.44 -2.02 -0.71; Ti 1.30 -3.11 0.08; B 1.57 2.65 1.47; B -2.25 2.06 1.63"}, "moving_most_across_the_top": "the guest", "at_the_end": {"neighbours": {"B": {"count": 7, "shortest_Å": 2.28, "mean_Å": 2.39}, "Ti": {"count": 4, "shortest_Å": 2.87, "mean_Å": 3.05}}, "charge_e": 0.16, "volume_Å³": 15.5, "moment_μB": 0.0}, "jump_Å": 2.33, "neighbours_left_behind": 8, "other_atoms_that_moved_over_1_Å": [], "band": [[0.0, 0.0], [0.1, 0.03], [0.2, 0.16], [0.5, 0.57], [1.1, 1.02], [1.7, 0.7], [2.2, 0.5], [2.3, 0.48]], "moved_with_spin": false, "rise_in_the_cell's_pressure_from_start_to_top_GPa": 0.93, "estimated_change_at_a_relaxed_volume_eV": {"barrier": -0.02}}}, {"hop": 4, "cell": 3, "between_sites_of": "Ti", "barrier_eV": {"r²SCAN": 0.36, "PBEsol": 0.47, "RPBE": 0.4}, "end_over_start_eV": {"r²SCAN": 0.22, "PBEsol": 0.23, "RPBE": 0.22}, "substitution_energy_eV": {"r²SCAN": 3.81, "PBEsol": 3.53, "RPBE": 3.59}, "binding_to_the_vacancy_eV": {"r²SCAN": -0.03, "PBEsol": -0.1, "RPBE": -0.01}, "activation_over_the_host's_own_atom_eV": {"r²SCAN": -1.77, "PBEsol": -1.69, "RPBE": -1.67}, "barrier_of_the_host's_own_atom_eV": {"r²SCAN": 2.16, "PBEsol": 2.25, "RPBE": 2.08}, "vacancy's_formation_energy_with_no_guest_eV": {"r²SCAN": 3.67, "PBEsol": 3.9, "RPBE": 3.43}, "log10_of_the_hop's_rate_per_s": {"100 °C": {"r²SCAN": 8.1, "PBEsol": 6.6, "RPBE": 7.5, "spread": 1.5}, "400 °C": {"r²SCAN": 10.5, "PBEsol": 9.7, "RPBE": 10.1, "spread": 0.8}}, "in_r²SCAN": {"with_no_vacancy": {"distance_from_the_site_Å": 0.1, "neighbours": {"B": {"count": 8, "shortest_Å": 2.25, "mean_Å": 2.41}, "Ti": {"count": 7, "shortest_Å": 2.69, "mean_Å": 2.99}}, "charge_e": -0.07, "volume_Å³": 15.1, "moment_μB": 0.0}, "at_the_start": {"neighbours": {"B": {"count": 8, "shortest_Å": 2.24, "mean_Å": 2.45}, "Ti": {"count": 5, "shortest_Å": 2.7, "mean_Å": 2.97}}, "charge_e": 0.04, "volume_Å³": 15.8, "moment_μB": 0.0, "atoms_near": "B 1.84 1.27 0.01; B -0.52 -1.18 1.91; B -0.16 -0.26 -2.37; B -1.76 0.27 -1.63; B -0.96 -2.15 0.57; B -1.89 1.55 -0.34; B 0.89 -1.59 -1.91; Ti 1.74 0.05 2.07; B 0.48 -2.61 -0.56; B -2.04 1.32 1.44; Ti 0.12 2.26 -1.84; Ti -1.41 -2.09 -1.71; Ti 2.06 0.36 -2.24; Ti -2.99 -0.72 0.62; B 1.45 2.96 0.09; B -1.70 2.81 0.94; Ti 2.73 -2.21 -0.65"}, "at_the_top": {"neighbours": {"B": {"count": 7, "shortest_Å": 2.14, "mean_Å": 2.41}, "Ti": {"count": 3, "shortest_Å": 2.53, "mean_Å": 2.84}}, "charge_e": 0.04, "volume_Å³": 16.2, "moment_μB": 0.0, "atoms_near": "B -2.11 0.14 0.34; B 1.92 -0.03 -1.13; B -1.88 0.29 -1.45; B -1.79 1.69 -0.09; B 1.46 1.70 -1.03; Ti 1.89 -1.44 0.85; B -0.43 -2.40 0.76; B 0.97 0.13 2.41; Ti -1.30 -1.04 2.41; Ti 0.17 0.97 -2.91; B 0.28 2.79 -1.39; B -0.81 3.03 -0.07; B 1.76 1.61 2.11; B -1.64 -0.97 -2.69; B -0.88 -3.35 -0.55; Ti -2.90 -1.94 -0.51; B -0.69 1.06 3.34; B 2.63 1.10 -2.18"}, "moving_most_across_the_top": "the guest", "at_the_end": {"neighbours": {"B": {"count": 7, "shortest_Å": 2.29, "mean_Å": 2.37}, "Ti": {"count": 6, "shortest_Å": 2.7, "mean_Å": 3.14}}, "charge_e": 0.1, "volume_Å³": 15.6, "moment_μB": 0.0}, "jump_Å": 2.63, "neighbours_left_behind": 10, "other_atoms_that_moved_over_1_Å": [], "band": [[0.0, 0.0], [0.4, 0.03], [0.8, 0.16], [1.2, 0.35], [1.7, 0.43], [2.0, 0.4], [2.6, 0.25]], "moved_with_spin": false, "rise_in_the_cell's_pressure_from_start_to_top_GPa": 0.14, "estimated_change_at_a_relaxed_volume_eV": {"barrier": 0.0}}}], "run_times": ["r²SCAN relaxations and elastic bands in our DFT code, for a hop into a vacancy, 4 runs (119 atoms): 24 to 36 s each on one H200.", "searches for lower electronic states, and single points in r²SCAN, PBEsol and RPBE, in our DFT code, 6 runs (119 to 120 atoms): 23 to 74 s each on one H200.", "a search for paths on the learned potential PET-MAD-S 1.6, 4 runs (119 atoms): 64 to 1,066 s each on 4 vCPUs (AMD EPYC, Intel Xeon).", "r²SCAN relaxations and elastic bands in our DFT code, for a hop into a vacancy, 4 runs (119 atoms): 13 to 44 s each on one H100.", "searches for lower electronic states, and single points in r²SCAN, PBEsol and RPBE, in our DFT code, 9 runs (119 to 120 atoms): 24 to 79 s each on one H100.", "r²SCAN relaxations in our DFT code, of a guest on the host's site, 4 runs (120 atoms): 77 to 273 s each on 8 vCPUs (AMD EPYC, Intel Xeon).", "r²SCAN relaxation of an element's crystal in our DFT code, 2 runs (1 to 2 atoms): 8 to 12 s each on 8 vCPUs (AMD EPYC).", "PBEsol relaxation of an element's crystal in our DFT code, 2 runs (1 to 2 atoms): 6 to 8 s each on 8 vCPUs (AMD EPYC).", "RPBE relaxation of an element's crystal in our DFT code, 2 runs (1 to 2 atoms): 7 to 8 s each on 8 vCPUs (AMD EPYC)."]}